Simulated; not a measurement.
{"material": "amorphous Si₅₆Zr₂₃B₂₁ oxynitride with 40% N", "nominal_atomic_percent": {"B": 8.14, "N": 24.49, "O": 36.74, "Si": 21.71, "Zr": 8.92}, "how_its_cells_were_made": "The learned potential PET-MAD-S 1.6 cooled 6 melts of about 98 atoms (starting temperature 4100 to 4400 K) at 110 to 120 K/ps, with its pressure corrected to DFT's, to 45% of their starting temperature, and then to 300 K in a few ps. VASP, in r²SCAN+rVV10 without spin, then relaxed each glass's atoms and volume at 0 K. Springs kept the hot anions from pairing. So fast a quench leaves more disorder than a real glass has, and the composition may really crystallise or unmix.", "caution": "Some of these results are doubtful; see the notes after them.", "cell": "Number 3 of 6. One cell's values scatter about the glass's.", "atoms_in_the_cell": {"B": 8, "N": 24, "O": 36, "Si": 22, "Zr": 8}, "structure": {"method": "A learned potential's quench, last relaxed in r²SCAN+rVV10 by our DFT code.", "cubic_cell_side_angstrom": 10.741, "positions_angstrom": {"B": [[0.77, 9.14, 8.63], [3.61, 7.66, 3.86], [8.02, 1.06, 6.98], [0.19, 9.23, 6.56], [7.9, 9.1, 2.94], [8.61, 5.35, 8.63], [2.75, 8.96, 9.96], [5.68, 8.96, 6.44]], "N": [[10.64, 7.56, 0.7], [5.33, 10.09, 5.71], [6.03, 7.84, 6.96], [6.4, 8.65, 3.21], [0.09, 0.6, 3.82], [5.64, 3.64, 9.96], [1.81, 9.86, 9.29], [1.58, 2.04, 2.32], [9.56, 1.53, 1.39], [7.1, 1.47, 1.55], [2.86, 6.86, 4.69], [8.71, 1.24, 5.73], [2.55, 1.85, 10.46], [2.84, 3.57, 8.43], [10.53, 3.27, 5.33], [0.38, 1.68, 9.24], [1.04, 8.7, 2.89], [7.24, 5.31, 8.05], [0.69, 4.13, 10.32], [1.41, 8.54, 6.27], [9.17, 4.05, 8.4], [0.76, 10.55, 0.87], [8.34, 3.89, 0.76], [2.73, 0.69, 5.38]], "O": [[5.95, 2.9, 3.26], [6.36, 9.63, 9.46], [8.12, 9.62, 1.52], [7.95, 10.56, 7.58], [1.73, 4.39, 4.47], [2.09, 5.93, 7.17], [6.39, 6.19, 1.52], [3.94, 8.76, 9.36], [8.76, 7.98, 3.12], [3.04, 4.16, 1.31], [3.01, 6.01, 9.65], [10.2, 9.55, 5.44], [8.54, 2.85, 3.5], [5.08, 2.15, 5.68], [4.63, 5.52, 7.62], [4.83, 4.79, 4.66], [5.29, 8.45, 0.82], [7.42, 2.13, 7.67], [4.3, 7.0, 2.81], [1.64, 6.07, 2.29], [10.65, 9.78, 7.76], [8.34, 0.48, 10.09], [7.9, 3.85, 5.82], [9.04, 6.25, 9.58], [0.44, 7.82, 8.92], [8.18, 10.21, 3.84], [3.49, 2.93, 3.72], [3.77, 9.05, 3.89], [0.28, 6.3, 5.34], [2.41, 8.39, 0.43], [10.03, 5.15, 3.38], [4.39, 1.84, 1.32], [8.81, 8.76, 9.48], [5.94, 6.96, 9.48], [4.38, 0.92, 7.78], [5.18, 0.39, 3.25]], "Si": [[2.88, 2.51, 1.33], [5.33, 9.72, 3.99], [5.93, 6.45, 7.87], [3.14, 5.25, 8.21], [1.01, 8.88, 1.22], [4.27, 0.78, 6.17], [9.87, 7.62, 9.91], [1.73, 6.91, 5.93], [8.26, 0.38, 0.99], [8.93, 2.82, 5.06], [9.41, 0.05, 4.68], [5.65, 1.61, 2.32], [7.79, 3.73, 7.43], [5.73, 7.53, 2.1], [0.15, 4.78, 4.69], [8.32, 2.67, 1.94], [7.88, 10.02, 9.1], [5.4, 8.44, 9.98], [4.93, 3.22, 4.48], [1.31, 0.55, 10.12], [0.29, 0.96, 2.11], [1.58, 2.96, 9.41]], "Zr": [[1.61, 2.23, 4.46], [1.71, 5.71, 0.37], [10.4, 7.05, 2.85], [9.71, 3.01, 10.13], [1.68, 9.71, 4.53], [6.81, 5.02, 10.64], [3.23, 5.11, 3.35], [4.38, 2.31, 9.27]]}}, "density": {"method": "The volume that VASP's r²SCAN+rVV10 gave after the learned potential's quench.", "known_error": "It was 4% from the measured density (root mean square) in 45 oxide glasses and dense films.", "g_per_cm3": 3.14}, "thermal_conductivity": {"method": "Calculated by the harmonic theory of Allen and Feldman, in r²SCAN+rVV10 without spin, by our plane-wave PAW DFT code. That relaxed the cell's atoms again at its volume, to 0.003 eV/Å, and found its force constants by perturbation theory, at 500 eV and Γ. They were interpolated to 4×4×4 wavevectors, with the long-ranged forces of the Born charges. A mode's diffusivity sums its couplings to the others by the heat flux, and we gave that sum's delta function a Gaussian's standard deviation of 1.6 meV, which is four spacings of the lower half of the modes. The modes have Bose–Einstein statistics, and the structure is frozen at every temperature. Anharmonicity, the long free paths of sound waves, any electrons' heat and a film's interfaces are left out.", "known_error": "It usually reads low, and it failed its check on films. For about 55 bulk oxide glasses at room temperature, it gave a median 0.8 of the measured value, and 0.65 to 1.1 for eight in ten. About a quarter of those were measured as diffusivities, which we multiplied by our own heat capacities. For 19 oxide and nitride films the median was 0.8 too, but that range was 0.5 to 1.6, and it predicted the changes between one laboratory's films no better than assuming none. In–Zn and In–Ga–Zn oxides read 0.45 to 0.75, and no oxide of Hf or Zr could be checked. Other temperatures are nearly unchecked, and the cold values can be much lower still, as Si₃N₄'s was at 100 K.", "at_300_k_w_per_m_k": 0.826, "along_x_y_and_z_at_300_k_w_per_m_k": [0.79, 0.922, 0.766], "by_temperature_w_per_m_k": {"100 K": 0.369, "150 K": 0.537, "200 K": 0.661, "250 K": 0.755, "300 K": 0.826, "400 K": 0.924, "500 K": 0.986, "600 K": 1.03}}, "dielectric_response": {"method": "Perturbation theory in r²SCAN+rVV10 by our DFT code, on a shifted 2×2×2 mesh, with the ions' part from the harmonic modes at Γ. One soft mode can dominate that part in a cell.", "known_error": "These weren't themselves checked against measurements. In 356 oxide cells both constants were a median 2% above those of a method in VASP, whose static constant erred by about 25% against measured oxides. That one was 1.6 to 1.8 times too high for five of nine films with much La or Zr, and only 0.4 to 0.6 of the four highest measured constants, those of Nb₂O₅, SrTa₂O₆, LaLuO₃ and a bismuth borate.", "electronic_dielectric_constant": 3.43, "static_dielectric_constant": 7.88, "mean_born_charges_e": {"B": 2.21, "N": -2.34, "O": -1.92, "Si": 3.34, "Zr": 4.28}}, "notes_on_the_results": {"caution": ["In this cell, as last relaxed in r²SCAN+rVV10 by our DFT code, boron has only two neighbours within 2 Å at 1 of 8 sites. The learned potential's fast quench often leaves such atoms, which a real glass needn't have. In r²SCAN+rVV10, cells with them typically have a harmonic mode at 1,800 to 2,100 cm⁻¹, which cells without them lack."]}, "run_times": ["r²SCAN+rVV10 relaxation, perturbation theory with a field and Allen–Feldman sums in our DFT code (98 atoms): 365 s on 16 vCPUs (AMD EPYC)."]}